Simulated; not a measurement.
{"subject": "A step of wet etching: the Si–O bond of Si(CH₃)–O at a corner of the cage Si₄O₆, whose other corners bear H, attacked in water by H₃O⁺ (hydrolysis), with 3 further water molecules", "context": "The cluster is a free molecule that stands for one site of a low-k organosilicate, with no lattice to hold it. The etchant is met in acid baths. Clusters and etchants are crossed systematically, so this needn't be a workable etch, and one step's rate isn't a film's etch rate.", "cluster_smiles": "C[Si:1]12O[SiH]3O[SiH](O[SiH](O3)[O:2]1)O2", "etchant_smiles": "[OH3+:3]", "numbered_atoms": "1 is the centre, 2 leaves it, and 3 or an atom like it attacks. Protons on N, O, S and halogens are free to move, so the names are of the starting forms.", "total_charge": 1, "method": {"search": "A learned potential (OrbMol-v2), with a correction for the solvent that we fitted to DFT, searched at random for the complexes, intermediates and saddles, with protons passing directly or by way of the other molecules. It kept only paths on which the named etchant breaks the named bond, though a water may bind the centre too, and which leave the cluster's other bonds whole. So an attack by another of the molecules, on another bond or on a capping group may be faster. Most of that search ran on a quicker network that we taught to copy the potential, which then refined the lowest. All structures are closed shells, so no path by way of radicals, or of the solid's own electrons and holes, was searched.", "structures_and_vibrations": "B3LYP-D4 in PySCF, in a C-PCM continuum of water with SMD's radii (but at least 2 Å for metals), then converged the lowest candidates, followed each saddle downhill to both its ends by relaxations in short steps, and gave the vibrations, by differences of its forces. Its basis is def2-SVP on H to F, and def2-TZVP on heavier atoms without the main groups' f functions, with diffuse functions on N, chalcogens and halogens. Every structure, vibration and energy here is from DFT or beyond. ", "energies": "Final energies are single points by PySCF, in the def2-TZVPD basis with density fitting, in SMD's continuum of water at 25 °C, with SMD18's radii for Br and I and at least 2 Å for each metal. Elements past Kr have def2's scalar-relativistic core potentials, and there is no other relativity, no spin–orbit coupling and no counterpoise correction. The second continuum is C-PCM, with 1.2 times the van der Waals radii (1.32 Å for H, and at least 2.4 Å for metals) and no surface tensions. The values in a vacuum are on the same structures. There most ions with two or more negative charges don't bind their last electrons, which only the basis holds in. CCSD(T) is a composite estimate of its basis limit in a vacuum, with ωB97M-V's solvation energy added: Hartree–Fock in quadruple zeta, MP2's correlation extrapolated from triple and quadruple zeta (both by PySCF), and Psi4's DLPNO-CCSD(T) less its local MP2 in triple zeta, with its normal cut-offs, but for a tight one on pairs and looser ones on triples. The bases are jun-cc-pV(n+d)Z for H, B to F and Al to Cl, cc-pwCVnZ for the d block, and aug-cc-pwCVnZ less its highest diffuse shell for the heavier p block, with core potentials from Cu on. The d block's outer cores and the heavier p block's d shells are correlated, and other cores are frozen. On 14 small reactions of ours, the local approximation was 0.014 eV (0.6% of their mean size) from canonical CCSD(T) on average, and at most 0.04 eV (3%), and bound every complex a little too weakly.", "charges_and_bond_orders": "Charges, Wiberg's bond orders (both in intrinsic atomic orbitals) and frontier levels are ωB97M-V's in SMD. Atoms are numbered by their lines in that point's own structure, and angles are in degrees.", "free_energies": "A free energy adds to each method's energy the zero-point and thermal terms of a rigid rotor and harmonic oscillator, with Grimme's free-rotor entropy for soft modes, at 1 mol/L. Each state is the lowest arrangement that was found for it, with no symmetry number or entropy of conformers, so values are for one bond. Changes of conformer and of hydrogen bonds, the moves of protons away from an intermediate's centre or within the reactants' and products' complexes, and a metal's uptake of water are all taken to be fast.", "barriers_and_rates": "The barrier is the largest rise in free energy along the path, from the separate reactants, their complex, or any intermediate that is reached before that rise's top. B3LYP-D4, with estimated thermal terms, judges which minima off the path are so reached. But where such a minimum seemed deep enough to raise the barrier, and its way in lay within about 30 kJ/mol of that top, ωB97M-V at 25 °C settles it for all methods. Every method's barrier is along the path that is lowest by ωB97M-V, which needn't be its own lowest. Rates are Eyring's, with no tunnelling or recrossing. The continuum is that of pure water at 25 °C at every temperature, which is a rough stand-in for a hot or concentrated bath, and its own entropy is counted in the energy. Bringing molecules together costs a gas's entropy here, so a barrier from the separate reactants probably grows too fast with temperature, by roughly 15 kJ/mol in 100 K, and these rates give no reliable activation energy."}, "known_errors": "These calculations missed their check against measurements, in every method. On 31 measured rates of molecules in water, ωB97M-V's barriers are 13 kJ/mol (17%) off on average, which is over a hundredfold in rate. It orders 49 of 53 clearly different pairs of molecules' rates rightly, but its differences are about as far off as the measured ones are large. Against 19 etch rates of Si, Ge and their compounds, each taken as one site's barrier, it's 27 kJ/mol (30%) off, and orders only 16 of 21 clear pairs rightly, so it doesn't predict selectivities. Its 22 activation energies are 30 kJ/mol (51%) too low on average. No molecule tested an oxidation, fluoride's attack on Si, or any bond of Si or Ge but Si–O, and nothing tested HfO₂, ZrO₂, a low-k film or any III–V compound but AlN. For Si–O bonds, ωB97M-V's barriers are 13 kJ/mol (19%) too high on average for four methylsiloxanes with H₃O⁺ and OH⁻, but 30 (30%) too low against six etch rates of silica. H₃O⁺ has to stay beside the bond, and one of its own few waters attacks, so its barrier is probably higher than in a bath. Water's own path also runs in such a bath, so a barrier above water's doesn't mean that this etchant slows the step. In our own tests, three new searches in place of the one, with an earlier and less thorough way of following them up, moved 102 barriers by 4 kJ/mol (6%) on average, 13 of them by over 10, and by at most 26. Converging and vibrating the structures again in a triple-zeta basis on every atom moved 21 smaller cases' barriers by 1.2 kJ/mol (1.4%) on average, and by at most 4. The forces leave out the grid's response. Adding it, on a finer grid, moved 34 structures' free energies by 0.3 kJ/mol on average (0.4% of a typical barrier), and by at most 3.", "separate_reactants": {"about": "The zero of every level is the cluster alone at 1 mol/L, and the etchant together with its waters at 1 mol/L, each in the continuum.", "cluster": {"centre": "Si2", "centre's_charge": 1.81, "centre's_neighbours": [{"atoms": "Si2–O10", "group": "O(Si), which leaves", "length_ang": 1.669, "bond_order": 0.7, "charge": -1.01, "hydrogen_bonds_accepted": 0}, {"atoms": "Si2–C1", "group": "CH₃", "length_ang": 1.817, "bond_order": 0.87, "charge": -0.92, "angle_from_the_leaving_atom": 115}, {"atoms": "Si2–O3", "group": "O(Si)", "length_ang": 1.669, "bond_order": 0.7, "charge": -1.01, "hydrogen_bonds_accepted": 0, "angle_from_the_leaving_atom": 104}, {"atoms": "Si2–O11", "group": "O(Si)", "length_ang": 1.669, "bond_order": 0.7, "charge": -1.01, "hydrogen_bonds_accepted": 0, "angle_from_the_leaving_atom": 104}], "highest_filled_eV": -11.878, "lowest_empty_eV": 0.88}, "etchant_with_its_waters": {"molecules": "H₃O⁺ + 3 H₂O", "highest_filled_eV": -12.24, "imaginary_modes_counted_as_real_per_cm": ["30i"]}}, "mechanism": "direct: no adduct of the new group was found to lie on the path", "lowest_path_found": [{"point": "the reactants' complex", "molecules": "Si₄CH₆O₆ + H₃O⁺ + 3 H₂O", "free_energy_at_25_C_kJ_per_mol": {"ωB97M-V": 36.7, "PBE0-D3(BJ)": 28.2, "r²SCAN-D4": 32.4, "LC-ωPBE-D3(BJ)": 34.3, "ωB97M-V in C-PCM": 36.1}, "energy_without_thermal_terms_by_ωB97M-V_kJ_per_mol": -30.0, "centre": "Si2", "centre's_charge": 1.81, "centre's_neighbours": [{"atoms": "Si2–O10", "group": "O(Si), which leaves", "length_ang": 1.66, "bond_order": 0.72, "charge": -1.0, "hydrogen_bonds_accepted": 0}, {"atoms": "Si2–C1", "group": "CH₃", "length_ang": 1.814, "bond_order": 0.88, "charge": -0.92, "angle_from_the_leaving_atom": 116}, {"atoms": "Si2–O3", "group": "O(Si)", "length_ang": 1.676, "bond_order": 0.68, "charge": -0.99, "hydrogen_bonds_accepted": 1, "angle_from_the_leaving_atom": 104}, {"atoms": "Si2–O11", "group": "O(Si)", "length_ang": 1.676, "bond_order": 0.68, "charge": -0.99, "hydrogen_bonds_accepted": 1, "angle_from_the_leaving_atom": 104}]}, {"point": "saddle 1", "what": "Between the two ends of its descents, Si2–O14 forms, Si2–O10 breaks, H24 moves from O15 to O10 and H28 moves from O14 to O12.", "unstable_mode_per_cm": "541i", "that_mode_mostly_changes": ["O15–H24", "O10–H24"], "free_energy_at_25_C_kJ_per_mol": {"ωB97M-V": 78.9, "PBE0-D3(BJ)": 77.0, "r²SCAN-D4": 73.9, "LC-ωPBE-D3(BJ)": 76.6, "ωB97M-V in C-PCM": 79.7}, "energy_without_thermal_terms_by_ωB97M-V_kJ_per_mol": 27.4, "centre": "Si2", "centre's_charge": 1.76, "centre's_neighbours": [{"atoms": "Si2–O10", "group": "OH(Si), which leaves", "length_ang": 1.985, "bond_order": 0.38, "charge": -0.91, "hydrogen_bonds_accepted": 0}, {"atoms": "Si2–C1", "group": "CH₃", "length_ang": 1.843, "bond_order": 0.87, "charge": -0.89, "angle_from_the_leaving_atom": 90}, {"atoms": "Si2–O3", "group": "O(Si)", "length_ang": 1.669, "bond_order": 0.69, "charge": -1.0, "hydrogen_bonds_accepted": 0, "angle_from_the_leaving_atom": 90}, {"atoms": "Si2–O11", "group": "O(Si)", "length_ang": 1.669, "bond_order": 0.69, "charge": -1.0, "hydrogen_bonds_accepted": 0, "angle_from_the_leaving_atom": 89}, {"atoms": "Si2–O14", "group": "OH₂", "length_ang": 1.911, "bond_order": 0.4, "charge": -0.69, "hydrogen_bonds_accepted": 0, "angle_from_the_leaving_atom": 176}], "other_changing_bonds": [{"atoms": "O10–H24", "length_ang": 1.189, "bond_order": 0.43}, {"atoms": "O15–H24", "length_ang": 1.227, "bond_order": 0.4}]}, {"point": "the products' complex", "molecules": "Si₄CH₈O₇ + H₃O⁺ + 2 H₂O", "energy_without_thermal_terms_by_ωB97M-V_kJ_per_mol": -77.3, "centre": "Si2", "centre's_charge": 1.84, "centre's_neighbours": [{"atoms": "Si2–O10", "group": "OH(Si), which leaves", "length_ang": 4.312, "bond_order": 0, "charge": -0.88, "hydrogen_bonds_accepted": 1}, {"atoms": "Si2–C1", "group": "CH₃", "length_ang": 1.829, "bond_order": 0.83, "charge": -0.93}, {"atoms": "Si2–O3", "group": "O(Si)", "length_ang": 1.662, "bond_order": 0.69, "charge": -1.01, "hydrogen_bonds_accepted": 0}, {"atoms": "Si2–O11", "group": "O(Si)", "length_ang": 1.66, "bond_order": 0.7, "charge": -1.01, "hydrogen_bonds_accepted": 0}, {"atoms": "Si2–O13", "group": "OH", "length_ang": 1.641, "bond_order": 0.75, "charge": -0.88, "hydrogen_bonds_accepted": 1}]}], "barrier": {"range_over_the_methods_kJ_per_mol": 5.8, "that_range_as_percent_of_ωB97M-V's_barrier": 7, "by_ωB97M-V_it_runs": "from the separate reactants to saddle 1", "its_parts_by_ωB97M-V_kJ_per_mol": {"energy_in_a_vacuum": -9.3, "the_continuum": 36.7, "zero_point_energy": -0.5, "thermal_enthalpy": -0.1, "minus_T_times_entropy": 52.1}, "the_same_rise_by_the_structures'_B3LYP-D4_kJ_per_mol": 76.3}, "rates": [{"celsius": 25, "barrier_by_ωB97M-V_kJ_per_mol": 78.9, "log10_of_the_rate_per_second_with_1_mol_per_L_of_etchant": {"ωB97M-V": -1.0, "PBE0-D3(BJ)": -0.7, "r²SCAN-D4": -0.1, "LC-ωPBE-D3(BJ)": -0.6, "ωB97M-V in C-PCM": -1.2}, "log10_of_the_dilute_rate_constant_from_the_separate_reactants_by_ωB97M-V_L_per_mol_s": -1.0}, {"celsius": 80, "barrier_by_ωB97M-V_kJ_per_mol": 88.7, "log10_of_the_rate_per_second_with_1_mol_per_L_of_etchant": {"ωB97M-V": -0.3, "PBE0-D3(BJ)": 0.0, "r²SCAN-D4": 0.5, "LC-ωPBE-D3(BJ)": 0.1, "ωB97M-V in C-PCM": -0.4}}, {"celsius": 160, "barrier_by_ωB97M-V_kJ_per_mol": 102.8, "log10_of_the_rate_per_second_with_1_mol_per_L_of_etchant": {"ωB97M-V": 0.6, "PBE0-D3(BJ)": 0.8, "r²SCAN-D4": 1.2, "LC-ωPBE-D3(BJ)": 0.8, "ωB97M-V in C-PCM": 0.5}}], "another_path": {"mechanism": "associative: the centre takes a new group, and the bond breaks afterwards", "points": ["the reactants' complex", {"point": "saddle 2", "what": "Between the two ends of its descents, Si2–O13 forms.", "unstable_mode_per_cm": "78i", "that_mode_mostly_changes": ["Si2–O13"], "free_energy_at_25_C_kJ_per_mol": {"ωB97M-V": 84.8, "PBE0-D3(BJ)": 86.4, "r²SCAN-D4": 85.0, "LC-ωPBE-D3(BJ)": 86.1, "ωB97M-V in C-PCM": 93.6}, "energy_without_thermal_terms_by_ωB97M-V_kJ_per_mol": 23.3, "centre": "Si2", "centre's_charge": 1.76, "centre's_neighbours": [{"atoms": "Si2–O10", "group": "O(Si), which leaves", "length_ang": 1.749, "bond_order": 0.58, "charge": -0.99, "hydrogen_bonds_accepted": 1}, {"atoms": "Si2–C1", "group": "CH₃", "length_ang": 1.832, "bond_order": 0.88, "charge": -0.89, "angle_from_the_leaving_atom": 102}, {"atoms": "Si2–O3", "group": "O(Si)", "length_ang": 1.683, "bond_order": 0.68, "charge": -0.99, "hydrogen_bonds_accepted": 1, "angle_from_the_leaving_atom": 96}, {"atoms": "Si2–O11", "group": "O(Si)", "length_ang": 1.661, "bond_order": 0.72, "charge": -0.99, "hydrogen_bonds_accepted": 0, "angle_from_the_leaving_atom": 99}, {"atoms": "Si2–O13", "group": "OH₂", "length_ang": 2.411, "bond_order": 0.17, "charge": -0.76, "hydrogen_bonds_accepted": 0, "angle_from_the_leaving_atom": 176}], "other_imaginary_modes_counted_as_real_per_cm": ["53i"]}, {"point": "intermediate 1", "what": "an adduct", "molecules": "Si₄CH₈O₇ + H₃O⁺ + 2 H₂O", "free_energy_at_25_C_kJ_per_mol": {"ωB97M-V": 84.5, "PBE0-D3(BJ)": 85.0, "r²SCAN-D4": 82.3, "LC-ωPBE-D3(BJ)": 84.5, "ωB97M-V in C-PCM": 92.6}, "energy_without_thermal_terms_by_ωB97M-V_kJ_per_mol": 16.8, "centre": "Si2", "centre's_charge": 1.74, "centre's_neighbours": [{"atoms": "Si2–O10", "group": "O(Si), which leaves", "length_ang": 1.817, "bond_order": 0.51, "charge": -0.99, "hydrogen_bonds_accepted": 1}, {"atoms": "Si2–C1", "group": "CH₃", "length_ang": 1.845, "bond_order": 0.86, "charge": -0.89, "angle_from_the_leaving_atom": 96}, {"atoms": "Si2–O3", "group": "O(Si)", "length_ang": 1.672, "bond_order": 0.7, "charge": -1.0, "hydrogen_bonds_accepted": 0, "angle_from_the_leaving_atom": 95}, {"atoms": "Si2–O11", "group": "O(Si)", "length_ang": 1.695, "bond_order": 0.66, "charge": -1.0, "hydrogen_bonds_accepted": 1, "angle_from_the_leaving_atom": 92}, {"atoms": "Si2–O14", "group": "OH₂", "length_ang": 2.054, "bond_order": 0.31, "charge": -0.7, "hydrogen_bonds_accepted": 0, "angle_from_the_leaving_atom": 175}]}, {"point": "saddle 3", "what": "Between the two ends of its descents, Si2–O10 breaks, H24 moves from O15 to O10 and H28 moves from O14 to O12.", "unstable_mode_per_cm": "624i", "that_mode_mostly_changes": ["O10–H24", "O15–H24"], "free_energy_at_25_C_kJ_per_mol": {"ωB97M-V": 83.6, "PBE0-D3(BJ)": 81.2, "r²SCAN-D4": 77.5, "LC-ωPBE-D3(BJ)": 81.3, "ωB97M-V in C-PCM": 86.4}, "energy_without_thermal_terms_by_ωB97M-V_kJ_per_mol": 24.1, "note": "By ωB97M-V, with the thermal terms, it lies under a neighbouring minimum, and so is no barrier from that side.", "centre": "Si2", "centre's_charge": 1.75, "centre's_neighbours": [{"atoms": "Si2–O10", "group": "O(Si), which leaves", "length_ang": 1.989, "bond_order": 0.38, "charge": -0.93, "hydrogen_bonds_accepted": 1}, {"atoms": "Si2–C1", "group": "CH₃", "length_ang": 1.843, "bond_order": 0.87, "charge": -0.89, "angle_from_the_leaving_atom": 91}, {"atoms": "Si2–O3", "group": "O(Si)", "length_ang": 1.662, "bond_order": 0.71, "charge": -1.0, "hydrogen_bonds_accepted": 0, "angle_from_the_leaving_atom": 91}, {"atoms": "Si2–O11", "group": "O(Si)", "length_ang": 1.681, "bond_order": 0.68, "charge": -1.0, "hydrogen_bonds_accepted": 1, "angle_from_the_leaving_atom": 88}, {"atoms": "Si2–O14", "group": "OH₂", "length_ang": 1.903, "bond_order": 0.41, "charge": -0.69, "hydrogen_bonds_accepted": 0, "angle_from_the_leaving_atom": 175}], "other_changing_bonds": [{"atoms": "O10–H24", "length_ang": 1.226, "bond_order": 0.4}, {"atoms": "O12–H28", "length_ang": 1.567, "bond_order": 0.17}, {"atoms": "O15–H24", "length_ang": 1.196, "bond_order": 0.43}]}, "the products' complex"], "barrier_at_25_C_kJ_per_mol": {"ωB97M-V": 84.8, "PBE0-D3(BJ)": 86.4, "r²SCAN-D4": 85.0, "LC-ωPBE-D3(BJ)": 86.1, "ωB97M-V in C-PCM": 93.6}}, "net_reaction": {"about": "That bond's reaction with the neutral reagent, between separate molecules in the continuum with no explicit water, each at 1 mol/L but for water, which is pure. Against eight measured equilibria, ωB97M-V's net reactions are 28 kJ/mol (109%) too favourable for the four in which HF replaces a borate's OH, and 6 (47%) off on average for the rest.", "smiles": "C[Si]12O[SiH]3O[SiH](O[SiH](O3)O1)O2 + O >> C[Si]1(O)O[SiH]2O[SiH](O)O[SiH](O2)O1", "free_energy_at_25_C_kJ_per_mol": {"ωB97M-V": -39.7, "PBE0-D3(BJ)": -44.0, "r²SCAN-D4": -46.8, "LC-ωPBE-D3(BJ)": -39.4, "CCSD(T)": -42.1, "ωB97M-V in C-PCM": -39.2}, "energy_without_thermal_terms_by_ωB97M-V_kJ_per_mol": -65.3}, "starts_in_the_search": 9574, "series": ["SiR with three bridges to the cage Si₄O₆, in which what changes is the group R on the centre", "Si(CH₃)–O at a corner of the cage Si₄O₆, whose other corners bear H with each etchant"], "structures_ang": {"the separate cluster": ["C -1.206 2.587 0.229", "Si -0.441 0.945 0.084", "O -0.350 0.351 -1.473", "Si 0.327 -1.135 -1.731", "O 1.835 -1.046 -1.043", "Si 1.935 -0.588 0.550", "O 0.963 -1.664 1.360", "Si -0.617 -1.805 0.868", "O -0.523 -2.171 -0.749", "O -1.221 -0.267 0.925", "O 1.133 0.857 0.632", "H -1.220 2.907 1.283", "H -2.241 2.558 -0.146", "H -0.637 3.324 -0.358", "H 0.347 -1.543 -3.128", "H 3.298 -0.538 1.058", "H -1.383 -2.772 1.640"], "the reactants' complex": ["C 0.885 2.754 0.631", "Si 1.334 1.066 0.137", "O 0.863 -0.116 1.228", "Si 1.201 -1.706 0.893", "O 0.498 -1.966 -0.597", "Si 0.949 -0.971 -1.857", "O 2.598 -1.076 -1.915", "Si 3.463 -0.733 -0.539", "O 2.829 -1.752 0.609", "O 2.953 0.775 -0.089", "O 0.631 0.560 -1.298", "O -2.957 -0.068 0.245", "O -2.338 -2.443 -0.527", "O -2.053 1.447 -1.624", "O -1.669 0.385 2.424", "H -0.207 2.830 0.748", "H 1.364 3.010 1.589", "H 1.211 3.475 -0.134", "H 0.741 -2.632 1.916", "H 0.281 -1.288 -3.110", "H 4.903 -0.854 -0.702", "H -1.088 1.281 -1.628", "H -2.724 -1.027 -0.035", "H -2.454 0.140 1.114", "H -1.361 -2.475 -0.552", "H -2.607 -3.149 0.082", "H -2.610 0.563 -0.486", "H -2.153 2.396 -1.448", "H -1.754 1.296 2.747", "H -0.727 0.280 2.179"], "saddle 1": ["C -1.040 0.153 -1.914", "Si -0.659 0.431 -0.133", "O 0.568 1.435 0.388", "Si 1.398 1.240 1.792", "O 0.249 0.834 2.923", "Si -0.695 -0.508 2.648", "O 0.381 -1.739 2.386", "Si 1.485 -1.514 1.172", "O 2.300 -0.134 1.587", "O 0.591 -1.111 -0.161", "O -1.418 -0.231 1.199", "O -2.205 2.961 2.307", "O 2.112 -1.412 -3.942", "O -1.938 1.846 -0.021", "O 0.651 -2.567 -2.089", "H -1.598 -0.791 -2.021", "H -1.642 0.961 -2.350", "H -0.106 0.052 -2.484", "H 2.195 2.398 2.172", "H -1.632 -0.785 3.728", "H 2.360 -2.664 0.969", "H -1.478 2.711 2.900", "H -3.011 2.667 2.762", "H 0.617 -1.827 -1.110", "H 2.587 -0.642 -3.589", "H 1.568 -1.057 -4.664", "H -1.881 2.558 -0.681", "H -2.053 2.284 0.892", "H 1.077 -3.411 -1.861", "H 1.217 -2.137 -2.806"], "saddle 2": ["C -1.883 -0.947 -0.408", "Si -0.215 -0.191 -0.355", "O 0.791 -0.349 0.985", "Si 2.154 0.581 1.117", "O 2.919 0.458 -0.350", "Si 2.087 0.872 -1.727", "O 1.528 2.408 -1.440", "Si 0.625 2.639 -0.071", "O 1.605 2.145 1.176", "O -0.580 1.504 -0.127", "O 0.740 -0.076 -1.709", "O 0.246 -3.124 -3.182", "O 0.401 -2.516 -0.518", "O -2.290 1.744 1.895", "O -1.041 0.137 3.311", "H -2.650 -0.166 -0.505", "H -2.064 -1.511 0.519", "H -1.970 -1.646 -1.252", "H 2.996 0.217 2.247", "H 2.879 0.758 -2.942", "H 0.140 4.004 0.084", "H -1.758 1.712 1.040", "H -0.424 -3.785 -3.418", "H -0.031 -2.319 -3.649", "H 0.356 -2.786 -1.469", "H 1.334 -2.612 -0.273", "H -1.797 1.063 2.569", "H -3.188 1.414 1.704", "H -0.566 0.574 4.038", "H -0.347 -0.202 2.710"], "intermediate 1": ["C -0.538 0.373 -2.448", "Si 0.023 0.563 -0.701", "O 1.004 1.811 -0.175", "Si 1.906 1.707 1.192", "O 0.868 1.088 2.338", "Si 0.143 -0.383 2.057", "O 1.394 -1.415 1.721", "Si 2.380 -0.970 0.456", "O 3.004 0.499 0.907", "O 1.354 -0.671 -0.796", "O -0.681 -0.198 0.639", "O -1.824 2.531 2.087", "O -1.734 -2.745 -0.474", "O -1.570 1.839 -0.473", "O 0.388 -2.861 -1.789", "H -1.438 -0.262 -2.465", "H -0.811 1.342 -2.890", "H 0.235 -0.102 -3.067", "H 2.521 2.963 1.598", "H -0.695 -0.830 3.161", "H 3.409 -1.963 0.168", "H -2.219 3.396 2.282", "H -0.955 2.544 2.522", "H 0.839 -1.989 -1.498", "H -1.619 -1.914 0.030", "H -1.815 -3.446 0.193", "H -1.554 2.632 -1.034", "H -1.687 2.159 0.469", "H 0.207 -2.807 -2.745", "H -0.535 -2.889 -1.264"], "saddle 3": ["C -0.559 0.363 -2.417", "Si -0.066 0.633 -0.663", "O 1.061 1.763 -0.197", "Si 2.005 1.637 1.141", "O 0.994 1.063 2.327", "Si 0.199 -0.374 2.084", "O 1.396 -1.459 1.720", "Si 2.378 -1.074 0.437", "O 3.047 0.389 0.823", "O 1.340 -0.766 -0.815", "O -0.658 -0.174 0.687", "O -1.916 2.512 2.048", "O -1.794 -2.699 -0.458", "O -1.506 1.853 -0.417", "O 0.446 -2.782 -1.808", "H -1.390 -0.361 -2.444", "H -0.923 1.298 -2.868", "H 0.267 -0.034 -3.020", "H 2.682 2.873 1.505", "H -0.624 -0.783 3.213", "H 3.370 -2.106 0.156", "H -2.596 3.190 2.188", "H -1.114 2.867 2.466", "H 0.910 -1.767 -1.377", "H -1.631 -1.892 0.066", "H -1.911 -3.407 0.196", "H -1.549 2.629 -1.001", "H -1.681 2.165 0.538", "H 0.277 -2.695 -2.762", "H -0.453 -2.863 -1.349"]}, "run_times": ["search by a learned potential (OrbMol-v2) plus a model of solvation (30 atoms): 867 s on 32 vCPUs (AMD EPYC).", "convergence of saddles, with the descents to their ends, by B3LYP-D4 in C-PCM water, in PySCF, 3 runs (30 atoms): 1,037 to 2,635 s each on 16 vCPUs (AMD EPYC, Intel Xeon).", "relaxation of the lowest candidates by B3LYP-D4 in C-PCM water, in PySCF, 4 runs (30 atoms): 72 to 760 s each on 16 vCPUs (AMD EPYC).", "vibrations by B3LYP-D4 in C-PCM water, in PySCF, 6 runs (30 atoms): 790 to 1,120 s each on 32 vCPUs (AMD EPYC).", "def2-TZVPD single points in PySCF, in four functionals in SMD water, and in ωB97M-V also in C-PCM and a vacuum, 7 runs (30 atoms): 717 to 891 s each on 8 vCPUs (AMD EPYC, Intel Xeon).", "search by a learned potential (OrbMol-v2) plus a model of solvation, 3 runs (13 to 20 atoms): 68 to 310 s each on 16 vCPUs (AMD EPYC).", "relaxation of the lowest candidates by B3LYP-D4 in C-PCM water, in PySCF, 2 runs (17 to 20 atoms): 97 to 283 s each on 8 vCPUs (AMD EPYC).", "vibrations by B3LYP-D4 in C-PCM water, in PySCF, 2 runs (17 to 20 atoms): 527 to 557 s each on 16 vCPUs (AMD EPYC, Intel Xeon).", "relaxation of the lowest candidates by B3LYP-D4 in C-PCM water, in PySCF, 2 runs (3 to 13 atoms): 17 to 107 s each on 4 vCPUs (AMD EPYC).", "vibrations by B3LYP-D4 in C-PCM water, in PySCF, 2 runs (3 to 13 atoms): 7 to 149 s each on 4 vCPUs (AMD EPYC, Intel Xeon).", "search by a learned potential (OrbMol-v2) plus a model of solvation (3 atoms): 10 s on 4 vCPUs (AMD EPYC).", "def2-TZVPD single points in PySCF, in four functionals in SMD water, and in ωB97M-V also in C-PCM and a vacuum, 4 runs (3 to 20 atoms): 18 to 946 s each on 4 vCPUs (AMD EPYC)."]}